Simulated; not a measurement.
{"formula": "KTlBeCl4", "space_group": "P2_1/m", "property": "spin–orbit splittings at the band edges", "method": {"name": "r²SCAN with spin–orbit coupling", "program": "dft", "known_error": "In our tests on 11 semiconductors with no atom heavier than tellurium, r²SCAN's split-off energies were typically 5% under the measured ones (in Carrier and Wei, arXiv:cond-mat/0403409), while its gaps are usually too narrow, and its spin splittings have had only one test against measurement (Sakano et al., arXiv:1205.3005)."}, "notes": ["The bands, and so the gap, were made self-consistent with spin–orbit coupling, with no atom moved.", "The crystal has an inversion, which with time reversal keeps every level twofold, so no band's spins are split.", "Coordinates of k are in the reciprocal axes of the conventional cell.", "The remaining notes are on the crystal's structure and ground state.", "Without spin–orbit coupling, the gap in r²SCAN+rVV10 of a halide of Tl or Pb is typically about 10% too narrow.", "With spin–orbit coupling a gap in r²SCAN+rVV10 is usually too narrow, so it needn't be nearer the real one than the gap without."], "structure": {"cell": {"a": 6.319, "b": 6.682, "c": 8.937, "beta": 109.91}, "sites": [["K", "2e", 0.2004, 0.25, 0.0275], ["Tl", "2e", 0.3283, 0.25, 0.5932], ["Be", "2e", 0.8235, 0.25, 0.224], ["Cl", "2e", 0.5983, 0.25, 0.3382], ["Cl", "2e", 0.6689, 0.25, 0.9811], ["Cl", "4f", -0.0237, 0.5059, 0.716]], "relaxed_in": "r²SCAN+rVV10", "starting_structure": "a calculated one from the Alexandria database"}, "values": {"r²SCAN_gap_without_the_coupling_eV": 5.27, "r²SCAN_gap_with_the_coupling_eV": 4.72, "valence_top_at": "near k = (0, 0.46, 0.5)", "conduction_bottom_at": "near k = (0, 0.4, 0.5)", "valence_spin_splitting_meV": 0, "valence_spin_splitting_coefficient_α_eV_Å": 0, "conduction_spin_splitting_meV": 0, "conduction_spin_splitting_coefficient_α_eV_Å": 0}, "ground_state": {"method": "r²SCAN+rVV10", "program": "dft", "energy_above_hull_meV_per_atom": 0, "magnetic_order": "none"}, "notes_on_the_results": {"notes": ["Without the coupling, neither edge is a threefold level that lies clear of the other bands, so no split-off energy is given."]}, "run_times": {"this_property": ["r²SCAN single point (14 atoms, 24 k-points): 8 s on 4 vCPUs (AMD EPYC).", "r²SCAN single point (14 atoms, 120 k-points): 6 s on 16 vCPUs (AMD EPYC).", "r²SCAN single point with band energies, 3 runs (14 atoms, 24 k-points): from 7 s (bands at 57 k-points) to 9 s (bands at 87 k-points) on 16 vCPUs (AMD EPYC), summing to 23 s.", "r²SCAN+SOC single point with band energies (14 atoms, 24 k-points, with a search for the band edges over many further k-points): 13 s on 16 vCPUs (AMD EPYC).", "Together these used 12 vCPU-minutes."]}}